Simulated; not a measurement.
{"formula": "Ti4SnSb2", "space_group": "I-42d", "property": "magnetic ground state among collinear orders", "method": {"name": "r²SCAN", "program": "dft", "known_error": "On metals with no moment on V to Ni or in an f shell in our tests, it told rightly whether a magnet has a net moment or is an antiferromagnet in 4 of 7, gave moments to 7 of 18 that have no magnetic order, and made weak magnets' moments several times too large. Its competing phases and elements may have used any of our builds. Put on one zero, their energies agreed within 0.13 meV per atom in nine of ten, but about one magnetic run in fifty ended in another state."}, "notes": ["The moments are spins alone, and a site's is that within a sphere whose radius is about 0.4 of its atom's shortest bond.", "The values with spin–orbit coupling rest on a further run, with no atom moved and the spins started along c. All the others leave it out."], "caution": "Some of these results are doubtful; see the notes after them.", "structure": {"cell": {"a": 8.211, "c": 8.195}, "sites": [["Ti", "16e", 0.0812, 0.1674, 0.2963], ["Sn", "4a", 0, 0, 0], ["Sb", "8d", 0.3723, 0.25, 0.125]], "relaxed_in": "r²SCAN", "starting_structure": "a calculated one from the Alexandria database"}, "values": {"magnetic_order": "antiferromagnetic", "kind_of_order_is_decided_in_this_method": false, "net_moment_μB_per_formula_unit": 0.0, "site_moments_μB": {"Ti": [0.47, -0.47]}, "with_spin_orbit": {"sizes_of_spin_moments_μB": {"Ti": 0.47}}, "without_it_on_the_same_k_points": {"sizes_of_spin_moments_μB": {"Ti": 0.46}}, "list_of_orders": [{"order": "the ground state's order (spins opposed in all of the Ti–Ti pairs at 3.54 Å)", "energy_meV_per_magnetic_atom": -1.7}, {"order": "no moments", "energy_meV_per_magnetic_atom": 0}]}, "ground_state": {"method": "r²SCAN", "program": "dft", "energy_above_hull_meV_per_atom": 44}, "notes_on_the_results": {"notes": ["By their coarse meshes of k-points, the list's energies can be several meV off.", "The magnetic order is undecided, since the lowest states are too close to rank with confidence. The values are for one of them. Spins are parallel out to 3.12 Å, and opposed in all of the Ti–Ti pairs at 3.55 Å and in all at 3.98 Å. Only some starts reach its moments, and DFT often gives such a metal moments that the real one lacks, so this one's may not be real.", "This is the lowest state found from 33 collinear starts. The list's distances and energies, per Ti, are from rougher runs with fewer k-points, on the structure relaxed from parallel spins. With the two compared states relaxed and with the full k-points, this state lies 1.5 meV per Ti below the state without moments."]}}